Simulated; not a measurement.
{"formula": "Nb2VSb", "space_group": "P4_2/mmc", "property": "Bader charges", "method": {"name": "r²SCAN, with Bader's analysis of the density", "program": "our DFT code", "known_error": "In our tests on over 100 crystals, our DFT code's and VASP's mean charges of an element differed by 0.01 e in the median, and by about 0.3 e at most, in perchlorates, where our DFT code's match a calculation with all the electrons."}, "notes": ["A Bader charge is not an oxidation state: in a salt it's usually smaller, and in an alloy it also counts how the atoms share the space.", "Our own script averages the atoms' charges, and gives any maximum of the density on a bond between two like atoms of a non-metal or metalloid to those atoms.", "Electrons between the atoms, as in an electride, count as an atom's unless the density has a maximum there.", "The values leave out spin–orbit coupling."], "caution": "The crystal's structure or ground state is in some doubt; see the notes after the results.", "values": {"mean_charges_e": {"Nb": 0.37, "V": 0.47, "Sb": -1.2}, "mean_basin_volumes_Å3": {"Nb": 16.5, "V": 13.5, "Sb": 23.4}}, "structure": {"cell": {"a": 5.211, "c": 5.15}, "sites": [["Nb", "4j", 0.2494, 0, 0], ["V", "2f", 0.5, 0.5, 0.25], ["Sb", "2c", 0, 0.5, 0]], "relaxed_in": "r²SCAN", "starting_structure": "a calculated one from the Open Quantum Materials Database"}, "ground_state": {"method": "r²SCAN", "program": "our DFT code", "energy_above_hull_meV_per_atom": 62, "magnetic_order": "antiferromagnetic"}, "notes_on_the_results": {"notes": ["The remaining notes are on the crystal's structure and ground state.", "Only some starts reach its moments, and DFT often gives such a metal moments that the real one lacks, so this one's may not be real."]}, "run_times": {"this_property": ["Our DFT code, r²SCAN single point with Bader charges (16 atoms, 320 k-points, spin-polarised): 34 s on 16 vCPUs (Intel Xeon)."]}}